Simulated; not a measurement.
{"formula": "La3B2N3", "space_group": "P2/m", "property": "relaxed structure and formation energy", "method": {"name": "r²SCAN", "program": "dft", "known_error": "On compounds other than oxides and halides in our tests, it missed measured formation enthalpies by 0.06 eV per atom and volumes by 1.6% on average. Its competing phases and elements may have used any of our builds. Put on one zero, their energies agreed within 0.13 meV per atom in nine of ten, but about one magnetic run in fifty ended in another state."}, "notes": ["A learned potential took the relaxation's first steps, and DFT finished it. No distortion of lower symmetry was looked for, except any that an order of spins or orbitals brings, so the crystal may be unstable against one.", "The hull is built from a list of measured and predicted phases of these elements, in the same method. Most of those were relaxed by a learned potential and then loosely by DFT, which in a few left the potential's cell as it was.", "The states at the Fermi level are averaged over about 0.1 eV.", "A label such as La1 counts that element's sites, in the structure's order.", "The formation energy is relative to double hcp La, α-rhombohedral B and N₂ molecules.", "Our list of phases has no other structure of this formula, so none was compared."], "structure": {"cell": {"a": 3.714, "b": 3.816, "c": 9.043, "beta": 99.44}, "sites": [["La", "1a", 0, 0, 0], ["La", "2n", 0.3864, 0.5, 0.7013], ["B", "2m", 0.1414, 0, 0.4386], ["N", "1e", 0.5, 0.5, 0], ["N", "2m", 0.1081, 0, 0.2802]], "relaxed_in": "r²SCAN", "before_relaxation": {"source": "a calculated one, made by putting other elements into a structure from the Materials Project or the Crystallography Open Database and relaxing it with the learned potential PET-OMat", "space_group": "P2/m", "cell": {"a": 3.74, "b": 3.783, "c": 9.072, "beta": 99.36}, "sites": [["La", "1a", 0, 0, 0], ["La", "2n", 0.3863, 0.5, 0.7008], ["B", "2m", 0.1413, 0, 0.4389], ["N", "1e", 0.5, 0.5, 0], ["N", "2m", 0.1103, 0, 0.2803]]}}, "values": {"formation_energy_eV_per_atom": -1.318, "energy_above_hull_meV_per_atom": 30, "cohesive_energy_eV_per_atom": 6.14, "band_gap_eV": 0.0, "states_at_fermi_level_per_eV_per_atom": 0.2, "unenhanced_sommerfeld_coefficient_mJ_per_K2_per_mol_of_atoms": 0.48, "density_g_per_cm3": 6.31, "volume_Å3_per_atom": 15.8, "magnetic_order": "none", "dimensions_of_bonding": 3, "is_polar": false, "nearest_neighbours_Å": {"B–N": 1.42, "La–N": 2.5}, "neighbours": {"La1": "6 N (2 at 2.50 and 4 at 2.66 Å) and 12 La at 3.71 to 3.82 Å [LaN₆ octahedron]", "La2": "5 N (3 at 2.66 and 2 at 2.67 Å), 6 B (2 at 2.88, 2 at 3.01 and 2 at 3.07 Å) and 9 La at 3.71 to 3.87 Å", "B": "1 N at 1.42 Å, 1 B at 1.65 Å (N–B–B 136°) and 6 La (2 at 2.88, 2 at 3.01 and 2 at 3.07 Å)", "N1": "6 La at 2.66 Å", "N2": "1 B at 1.42 Å and 5 La (1 at 2.50, 2 at 2.66 and 2 at 2.67 Å)"}, "lowest_mixture_of_other_formulas": [{"formula": "La5B2N6", "space_group": "C2/m", "share_of_atoms": 0.696, "formation_energy_eV_per_atom": -1.536, "structure_is_from": "the Materials Project"}, {"formula": "LaB4", "space_group": "P4/mbm", "share_of_atoms": 0.179, "formation_energy_eV_per_atom": -0.623, "structure_is_from": "the Materials Project"}, {"formula": "La4N3", "space_group": "R-3m", "share_of_atoms": 0.125, "formation_energy_eV_per_atom": -1.336, "structure_is_from": "OQMD"}], "energy_above_that_mixture_meV_per_atom": 30}, "notes_on_the_results": {"notes": ["Through its 6 N, La1 shares edges with 12 La, and corners with 4 La (La–N–La 180°). Through its 5 N, La2 shares edges with 8 La, and corners with 5 La (La–N–La 173 to 180°). That count leaves out B.", "No lower state came from starting with parallel spins.", "Its electrons could fill whole bands, but these overlap the next by at least 1.72 eV."]}, "run_times": {"relaxation_and_ground_state": ["r²SCAN single point, 5 runs (8 atoms): from 7 s (72 k-points, spin-polarised) to 19 s (252 k-points, spin-polarised, light settings) on 4 vCPUs, summing to 56 s.", "r²SCAN relaxation (8 atoms, 300 k-points, 6 steps): 20 s on 4 vCPUs (Intel Xeon 6975P-C).", "r²SCAN single point with band energies (8 atoms, 336 k-points, bands at 491 k-points): 27 s on 4 vCPUs (Intel Xeon Platinum 8488C).", "Together these used 6.9 vCPU-minutes."]}}